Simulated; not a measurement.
{"series": "Guests making the same hops into vacancies of amorphous TiSi, in which only the guest changes", "guest": "P", "host": "amorphous TiSi", "what": "One P atom on a site of Ti, hopping into a vacancy of that site's element beside it. A real glass needn't diffuse by vacancies, which can close up, above all when it's warm.", "method": "Plane-wave PAW DFT in our DFT code, in neutral cells at the host's own lattice, with a Gaussian smearing of 0.1 eV and no vibrational terms. r²SCAN relaxed the atoms to about 0.025 eV/Å, and ran climbing-image elastic bands to 0.06, at the one k-point (¼, ¼, ¼) and without the program's default test that a top has only one unstable direction. Its energies are single points with a search for lower electronic states, on a shifted 2×2×2 mesh, with a smooth cutoff centred on 510 eV, and are extrapolated to no smearing. PBEsol and RPBE have the same structures, scaled to the host's volume in that functional, with no relaxation or search of their own, so a very low barrier can come out negative. They start from r²SCAN's state, or for a foreign guest from V to Ni afresh, with a moment on it.", "search": "The learned potential PET-MAD-S 1.6 tried 24 random vacancies, each with up to three of its nearest like atoms. 23 stayed open at both ends of a hop with a barrier, and each took its easiest such hop. r²SCAN ran 12 of them for the host's own atom, and these are among those that it confirmed. So they aren't a fair sample of all its sites, and probably favour that atom over a guest. A guest starts from that atom's band. The potential also relaxed three bowed paths for it, and r²SCAN ran the lowest that went another way, if that was about as low. Other neighbours' hops, and the vacancy's way back round the guest, weren't tried.", "definitions": "The substitution energy is that of exchanging a host atom for the guest, with both elements as reservoirs. It and the binding count from any lower state to which the host relaxed once its atom was put back (host_settled_by_eV). A vacancy's formation energy is against its own element too. The binding is positive where the guest makes the vacancy cheaper to form. The barrier is the path's top over its start. The activation over the host's own atom is the guest's barrier, less that atom's on the same hop and less the binding. An element's reference is its crystal, relaxed in each functional: black P, which swells by over 30% in RPBE; hexagonal close-packed Ti. A rate is (kT/h) exp(−barrier/kT), with that prefactor assumed, for a guest that is already at the start. It ignores the hop back, and so is no rate of diffusion. Neighbours lie within 0.45 Å of the sum of the two covalent radii. Charges and volumes are Bader's, and are null where the program warned of unstable basins at or beside the guest, and for Be, whose charges proved erratic. Moments are Hirshfeld's, and in a host that is otherwise no magnet a small one on the cell alone may be an artefact. atoms_near lists those within 3.6 Å of the guest, by their x, y and z from it in Å. band is at the one k-point, and gives each image's distance of the guest from its start in Å, and its energy in eV. Of the other bands, an unfinished one was usually stopped as too high, so its top is no saddle, and one to no well ends under 0.05 eV below its top. band's_warnings are the program's own codes. estimated_change_at_a_relaxed_volume_eV comes from the pressures and the bulk modulus, and isn't included in any value.", "lab_check": "This sort of host hasn't been checked. In metallic glasses, changes between guests in the main method's mean activation over the host's own atom missed those in measured activation energies of diffusion by 105% of their size.", "known_errors": "Sites differ, and one guest's barriers in one host scatter by a median 60% of their mean. A missed path leaves a barrier too high. Twice as many bowed paths from another seed moved 48 barriers by a mean of 0.000 eV (0.0% of their mean size). Going from the one k-point to the mesh moved 1309 barriers of voids and vacancies by a mean of 0.05 eV (5% of their mean size), and a 3×3×3 mesh then moved 16 voids' barriers by a mean of 0.02 eV (1% of their mean size). VASP's r²SCAN, on the same structures, differed from 23 barriers by a mean of 0.005 eV (0.5% of their mean size). The test of a top's order left 13 voids' barriers unchanged, 12 of them in metallic glasses. Three more, in trial cells of nitrides, gave no comparison, as the repeat found a lower start. No larger cell was tried.", "the_host": {"cells": "3 periodic cells with no surface, chosen from four or five for a low energy and no strong Bragg peak, though so small a cell can be partly ordered or demixed. Learned potentials quenched them from the melt (NEP89, under 1 GPa, at about 2, 10 and 30 K/ps). The learned PET-MAD-S 1.6 annealed each briefly and kept whichever of 450 or more local disturbances, swaps of unlike atoms among them, lowered it, and r²SCAN relaxed it to about zero stress. Such a glass can still settle further, and a deposited film can be more porous, less pure or crystalline.", "atoms_in_a_cell": {"Si": 54, "Ti": 54}, "in_r²SCAN_without_spin": {"density_g_cm3": 4.21, "one_cell's_rough_bulk_modulus_GPa": 140, "states_at_the_Fermi_level_per_eV_and_atom": 0.58, "mean_Bader_charges_e": {"Si": -1.16, "Ti": 1.16}}}, "over_the_hops": {"on_Ti_sites": {"substitution_energy_eV": {"count": 4, "mean": {"r²SCAN": 1.27, "PBEsol": 1.02, "RPBE": 1.17}, "r²SCAN's_range": [0.09, 2.24], "r²SCAN's_standard_error": 0.46, "methods'_agreement_beyond_0.05_eV": {"on_each_member's_sign": {"agree": 3, "disagree": 0, "too_close_to_tell": 1}, "on_each_pair's_order": {"agree": 6, "disagree": 0}}}, "activation_over_the_host's_own_atom_eV": {"count": 3, "mean": {"r²SCAN": -0.15, "PBEsol": -0.18, "RPBE": -0.16}, "r²SCAN's_range": [-0.67, 0.25], "r²SCAN's_standard_error": 0.27, "methods'_agreement_beyond_0.05_eV": {"on_each_member's_sign": {"agree": 2, "disagree": 0, "too_close_to_tell": 1}, "on_each_pair's_order": {"agree": 2, "disagree": 1}}}}}, "hops": [{"hop": 1, "cell": 1, "between_sites_of": "Ti", "doubts": ["Some of these results are doubtful; see the notes after them."], "substitution_energy_eV": {"r²SCAN": 0.09, "PBEsol": 0.01, "RPBE": 0.11}, "barrier_of_the_host's_own_atom_eV": {"r²SCAN": 0.79, "PBEsol": 0.83, "RPBE": 0.7}, "vacancy's_formation_energy_with_no_guest_eV": {"r²SCAN": 2.57, "PBEsol": 2.69, "RPBE": 2.38}, "in_r²SCAN": {"with_no_vacancy": {"distance_from_the_site_Å": 0.4, "neighbours": {"Ti": {"count": 6, "shortest_Å": 2.53, "mean_Å": 2.71}}, "charge_e": -1.21, "volume_Å³": 20.2, "moment_μB": 0.0}, "at_the_start": {"neighbours": {"Ti": {"count": 5, "shortest_Å": 2.53, "mean_Å": 2.63}}, "charge_e": -1.1, "volume_Å³": 20.2, "moment_μB": 0.0, "atoms_near": "Ti -2.39 0.23 0.77; Ti -0.79 -1.44 -1.93; Ti 2.25 0.56 1.08; Ti 0.52 1.71 -2.07; Si -1.16 2.49 -0.23; Ti 0.22 -0.74 2.71; Si -2.05 0.78 -1.77; Si 0.64 -2.86 -0.39; Si -1.44 -2.19 1.48; Si -1.04 1.46 2.43; Si 2.23 -1.95 1.16; Si 2.86 1.60 -1.14; Si 1.10 -0.43 -3.37"}, "at_the_top": {"neighbours": {"Ti": {"count": 5, "shortest_Å": 2.49, "mean_Å": 2.62}}, "charge_e": -1.15, "volume_Å³": 20.2, "moment_μB": 0.0, "atoms_near": "Ti -2.37 0.23 0.74; Ti 2.24 0.51 0.97; Ti -0.65 -1.44 -1.96; Si -1.00 2.44 -0.26; Ti 0.29 -0.79 2.64; Si -1.96 0.75 -1.82; Ti 0.62 1.72 -2.16; Si -1.01 1.34 2.44; Si -1.35 -2.24 1.44; Si 0.71 -2.93 -0.41; Si 2.33 -1.99 1.13; Si 2.94 1.60 -1.22"}, "moving_most_across_the_top": "Si, 4.0 Å from the guest", "at_the_end": {"neighbours": {"Si": {"count": 2, "shortest_Å": 2.3, "mean_Å": 2.39}, "Ti": {"count": 4, "shortest_Å": 2.56, "mean_Å": 2.65}}, "charge_e": -1.18, "volume_Å³": 20.4, "moment_μB": 0.0}, "jump_Å": 3.23, "neighbours_left_behind": 4, "other_atoms_that_moved_over_1_Å": ["Si 1.2", "Si 1.2", "Si 1.1"], "band": [[0.0, 0.0], [0.1, 0.07], [0.1, 0.16], [0.2, -0.22], [0.3, -0.45], [0.5, -0.63], [0.6, -0.21], [1.4, -0.11], [2.1, -0.57], [2.6, -0.11], [3.2, -0.03]], "band's_warnings": ["neb_end_point"], "other_bands'_tops_eV": ["0.59"], "moved_with_spin": false, "rise_in_the_cell's_pressure_from_start_to_top_GPa": -0.4, "estimated_change_at_a_relaxed_volume_eV": {"barrier": 0.0}}, "notes_on_the_results": {"doubts": ["The motion across the top is chiefly that of other atoms, so the barrier of the hopping atom's own step may differ.", "Between its ends the band dips 0.6 eV below both, so the barrier isn't that of leaving the lowest state on the way.", "At the start, a host atom lies over 1 Å from its place in the hop of the host's own atom.", "At the end, a host atom lies over 1 Å from its place in the hop of the host's own atom."]}}, {"hop": 2, "cell": 1, "between_sites_of": "Ti", "no_binding": "Beside the vacancy the guest led to an arrangement that is lower for the host's own atom too, and that gain would count as binding.", "substitution_energy_eV": {"r²SCAN": 2.24, "PBEsol": 1.76, "RPBE": 1.96}, "barrier_of_the_host's_own_atom_eV": {"r²SCAN": 0.69, "PBEsol": 0.48, "RPBE": 0.59}, "vacancy's_formation_energy_with_no_guest_eV": {"r²SCAN": 2.22, "PBEsol": 2.21, "RPBE": 2.04}, "in_r²SCAN": {"with_no_vacancy": {"distance_from_the_site_Å": 0.7, "neighbours": {"Si": {"count": 3, "shortest_Å": 2.36, "mean_Å": 2.45}, "Ti": {"count": 4, "shortest_Å": 2.56, "mean_Å": 2.71}}, "charge_e": -1.11, "volume_Å³": 17.8, "moment_μB": 0.0}, "at_the_start": {"neighbours": {"Si": {"count": 3, "shortest_Å": 2.37, "mean_Å": 2.44}, "Ti": {"count": 4, "shortest_Å": 2.56, "mean_Å": 2.72}}, "charge_e": -1.16, "volume_Å³": 19.2, "moment_μB": 0.0, "atoms_near": "Si 1.60 1.63 -0.64; Si -1.60 0.67 1.62; Ti 0.85 1.41 1.96; Si 0.87 -0.51 -2.39; Ti -1.15 2.41 -0.21; Ti -0.44 -1.40 2.32; Si -1.83 -2.18 0.16; Ti 0.42 -2.69 -1.01; Si -2.89 0.53 -0.45; Si -1.43 -0.99 -2.75; Si 2.05 -0.80 2.42; Si -0.44 2.03 -2.56; Si 1.62 -2.85 1.31"}, "at_the_top": {"neighbours": {"Si": {"count": 3, "shortest_Å": 2.38, "mean_Å": 2.52}, "Ti": {"count": 3, "shortest_Å": 2.49, "mean_Å": 2.66}}, "charge_e": -0.98, "volume_Å³": 19.3, "moment_μB": 0.0, "atoms_near": "Si 1.14 1.92 -0.82; Ti 0.42 1.63 1.83; Ti 0.06 -2.34 -1.09; Si -1.96 0.90 1.43; Si 0.51 -0.25 -2.53; Si -2.18 -1.89 0.09; Ti -0.95 -1.15 2.49; Si 1.57 -0.56 2.43; Si 1.08 -2.54 1.31; Ti -1.54 2.72 -0.32; Si -3.23 0.78 -0.57; Si -1.79 -0.74 -2.82; Si -0.80 2.27 -2.65"}, "moving_most_across_the_top": "the guest", "at_the_end": {"neighbours": {"Si": {"count": 4, "shortest_Å": 2.4, "mean_Å": 2.42}, "Ti": {"count": 3, "shortest_Å": 2.48, "mean_Å": 2.6}}, "charge_e": -1.27, "volume_Å³": 18.5, "moment_μB": 0.0}, "jump_Å": 2.68, "neighbours_left_behind": 5, "other_atoms_that_moved_over_1_Å": [], "band": [[0.0, 0.0], [0.5, 0.17], [0.9, -0.14], [1.3, -0.4], [1.5, -0.48], [1.6, -0.51], [1.7, -0.57], [1.8, -0.58], [2.2, -0.62], [2.4, -0.69], [2.7, -0.77]], "moved_with_spin": false, "rise_in_the_cell's_pressure_from_start_to_top_GPa": 0.05, "estimated_change_at_a_relaxed_volume_eV": {"barrier": 0.0}}, "notes_on_the_results": {"doubts": ["At the end, a host atom lies over 1 Å from its place in the hop of the host's own atom."]}}, {"hop": 3, "cell": 2, "between_sites_of": "Ti", "doubts": ["Some of these results are doubtful; see the notes after them."], "substitution_energy_eV": {"r²SCAN": 1.13, "PBEsol": 0.8, "RPBE": 1.06}, "activation_over_the_host's_own_atom_eV": {"r²SCAN": -0.03, "PBEsol": 0.16, "RPBE": -0.03}, "barrier_of_the_host's_own_atom_eV": {"r²SCAN": 1.09, "PBEsol": 1.05, "RPBE": 1.0}, "vacancy's_formation_energy_with_no_guest_eV": {"r²SCAN": 1.97, "PBEsol": 2.03, "RPBE": 1.84}, "in_r²SCAN": {"with_no_vacancy": {"distance_from_the_site_Å": 0.5, "neighbours": {"Si": {"count": 1, "shortest_Å": 2.33, "mean_Å": 2.33}, "Ti": {"count": 6, "shortest_Å": 2.59, "mean_Å": 2.79}}, "charge_e": -1.23, "volume_Å³": 20.0, "moment_μB": 0.0}, "at_the_start": {"neighbours": {"Si": {"count": 1, "shortest_Å": 2.31, "mean_Å": 2.31}, "Ti": {"count": 5, "shortest_Å": 2.54, "mean_Å": 2.71}}, "charge_e": -1.23, "volume_Å³": 20.4, "moment_μB": 0.0, "cell's_moment_μB": 1.0, "atoms_near": "Si -1.86 1.35 0.27; Ti 0.52 2.16 1.23; Ti -2.29 -1.23 0.04; Ti 1.09 -0.50 2.39; Si 2.39 -0.41 -1.38; Ti 1.13 2.09 -1.45; Si -1.30 1.46 -2.13; Ti 0.32 -0.34 -2.89; Si 2.77 0.68 0.72; Si -0.97 -2.25 -1.87; Si -0.96 0.99 2.94; Si -1.29 -1.67 2.58"}, "at_the_top": {"neighbours": {"Si": {"count": 3, "shortest_Å": 2.34, "mean_Å": 2.45}, "Ti": {"count": 2, "shortest_Å": 2.55, "mean_Å": 2.56}}, "charge_e": -1.02, "volume_Å³": 20.0, "moment_μB": 0.0, "atoms_near": "Si -0.18 -2.09 -1.04; Si -2.44 -0.35 -0.32; Si 2.43 -0.63 -0.09; Ti 0.87 -1.62 1.77; Ti -1.54 1.98 -0.51; Si -0.37 1.87 1.95; Si -0.16 1.42 -2.53; Si -0.94 -0.28 3.05; Si 2.52 0.41 2.09; Ti 2.30 0.44 -2.60"}, "moving_most_across_the_top": "the guest", "at_the_end": {"neighbours": {"Si": {"count": 3, "shortest_Å": 2.33, "mean_Å": 2.39}, "Ti": {"count": 4, "shortest_Å": 2.46, "mean_Å": 2.67}}, "charge_e": -1.52, "volume_Å³": 20.7, "moment_μB": 0.0}, "jump_Å": 4.19, "neighbours_left_behind": 5, "other_atoms_that_moved_over_1_Å": ["Ti 1.4", "Si 1.0"], "band": [[0.0, 0.0], [1.0, 0.65], [1.6, 0.22], [2.2, 0.22], [2.2, 0.2], [2.9, 0.32], [3.4, 0.26], [3.3, 0.58], [3.6], [4.1, 0.38], [4.2, 0.26]], "other_bands'_tops_eV": ["0.73"], "moved_with_spin": false, "rise_in_the_cell's_pressure_from_start_to_top_GPa": 0.45, "estimated_change_at_a_relaxed_volume_eV": {"barrier": 0.02}}, "notes_on_the_results": {"doubts": ["At the end, the guest lies over 1 Å from its place in the hop of the host's own atom."]}}, {"hop": 4, "cell": 3, "between_sites_of": "Ti", "left_the_site": "With no vacancy beside it, the guest slid 1.1 Å off the site.", "doubts": ["At the start, the guest lies over 1 Å from its place in the hop of the host's own atom."], "substitution_energy_eV": {"r²SCAN": 1.63, "PBEsol": 1.51, "RPBE": 1.56}, "activation_over_the_host's_own_atom_eV": {"r²SCAN": -0.67, "PBEsol": -0.75, "RPBE": -0.68}, "barrier_of_the_host's_own_atom_eV": {"r²SCAN": 1.08, "PBEsol": 1.18, "RPBE": 1.02}, "vacancy's_formation_energy_with_no_guest_eV": {"r²SCAN": 2.47, "PBEsol": 2.56, "RPBE": 2.29}, "in_r²SCAN": {"with_no_vacancy": {"distance_from_the_site_Å": 1.1, "neighbours": {"Si": {"count": 2, "shortest_Å": 2.31, "mean_Å": 2.34}, "Ti": {"count": 5, "shortest_Å": 2.62, "mean_Å": 2.75}}, "charge_e": -1.31, "volume_Å³": 21.4, "moment_μB": 0.0}, "at_the_start": {"neighbours": {"Si": {"count": 2, "shortest_Å": 2.35, "mean_Å": 2.36}, "Ti": {"count": 4, "shortest_Å": 2.49, "mean_Å": 2.65}}, "charge_e": -1.23, "volume_Å³": 22.0, "moment_μB": 0.0, "atoms_near": "Si 1.46 1.82 -0.26; Si -0.42 -1.30 1.93; Ti -2.13 0.52 1.18; Ti 2.54 -0.43 -0.29; Ti 0.50 1.24 2.28; Ti 0.37 -2.83 -0.42; Si 1.38 -1.38 -2.53; Si 2.01 -1.30 2.22; Si -1.95 -2.26 -1.45; Si 0.26 2.66 -2.32"}, "at_the_top": {"neighbours": {"Si": {"count": 2, "shortest_Å": 2.21, "mean_Å": 2.29}, "Ti": {"count": 3, "shortest_Å": 2.45, "mean_Å": 2.67}}, "charge_e": -1.38, "volume_Å³": 22.2, "moment_μB": 0.0, "atoms_near": "Si 2.17 -0.42 -0.03; Si 0.54 0.47 -2.26; Ti -1.74 -1.20 1.23; Ti 0.81 -0.32 2.46; Si -1.35 1.10 2.33; Ti 1.85 2.17 -0.72; Si -0.50 2.93 -0.22; Si -2.87 -0.51 -1.09; Si -2.46 1.99 -1.20; Si 0.12 -3.01 1.72; Si 2.80 1.37 1.57; Ti 0.79 2.83 2.06"}, "moving_most_across_the_top": "the guest", "at_the_end": {"neighbours": {"Si": {"count": 3, "shortest_Å": 2.27, "mean_Å": 2.48}, "Ti": {"count": 4, "shortest_Å": 2.46, "mean_Å": 2.6}}, "charge_e": -1.34, "volume_Å³": 21.1, "moment_μB": 0.0}, "jump_Å": 2.61, "neighbours_left_behind": 3, "other_atoms_that_moved_over_1_Å": [], "band": [[0.0, 0.0], [0.3, 0.13], [1.0, 0.35], [1.5, 0.2], [2.1, 0.42], [2.4, 0.23], [2.6, 0.05]], "other_bands'_tops_eV": ["0.48"], "moved_with_spin": false, "rise_in_the_cell's_pressure_from_start_to_top_GPa": 0.13, "estimated_change_at_a_relaxed_volume_eV": {"barrier": 0.0}}}], "run_times": ["r²SCAN relaxations and elastic bands in our DFT code, for a hop into a vacancy, 4 runs (107 atoms): 23 to 32 s each on one H200.", "searches for lower electronic states, and single points in r²SCAN, PBEsol and RPBE, in our DFT code, 6 runs (107 to 108 atoms): 31 to 106 s each on one H200.", "a search for paths on the learned potential PET-MAD-S 1.6, 4 runs (107 atoms): 669 to 757 s each on 4 vCPUs (AMD EPYC).", "r²SCAN relaxations and elastic bands in our DFT code, for a hop into a vacancy, 4 runs (107 atoms): 41 to 67 s each on one H100.", "searches for lower electronic states, and single points in r²SCAN, PBEsol and RPBE, in our DFT code, 10 runs (107 to 108 atoms): 33 to 106 s each on one H100.", "r²SCAN relaxations in our DFT code, of a guest on the host's site, 4 runs (108 atoms): 117 to 246 s each on 8 vCPUs (AMD EPYC, AMD EPYC 9755, Intel Xeon).", "r²SCAN relaxation of an element's crystal in our DFT code, 2 runs (2 to 4 atoms): 12 to 27 s each on 8 vCPUs (AMD EPYC).", "PBEsol relaxation of an element's crystal in our DFT code, 2 runs (2 to 4 atoms): 8 to 21 s each on 8 vCPUs (AMD EPYC).", "RPBE relaxation of an element's crystal in our DFT code, 2 runs (2 to 4 atoms): 8 to 36 s each on 8 vCPUs (AMD EPYC)."]}